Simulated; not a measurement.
{"formula": "Bi2Ge2Se5", "space_group": "P-3m1", "property": "Seebeck coefficient against doping and temperature", "of": {"carriers": "electrons"}, "method": {"name": "Boltzmann equation at a constant relaxation time, on r²SCAN's bands with spin–orbit coupling and without rVV10", "program": "The DFT code and BoltzTraP2 26.3.1", "known_error": "In our tests on 18 doped crystals with gaps under 1 eV in r²SCAN, it missed 76 measured coefficients by 24 μV/K in the median, and nine in ten by under 100. Our checks add no k-points between the lines that a note describes, so a value can occasionally be off by several times what they show, above all where many bands cross near an edge, as in a supercell."}, "notes": ["Each mass is that of one parabolic band with as many electrons and the same conductivity or Seebeck coefficient. Those are of the electrons alone, and count the undoped crystal's own among them.", "The values without an axis are for grains of all orientations side by side.", "While one sign of carrier conducts, the coefficient depends on how the relaxation time changes with energy, and not on its length. The second set of values has scattering in proportion to the density of states, which in doped crystals missed measurements by more, nearly always falling short, and sometimes had the wrong sign.", "Doping only moves the Fermi level in the static crystal's bands, which is crude at 10²¹ per cm³. Phonon drag and polarons are left out, and whether the crystal can be so doped or so heated isn't calculated.", "The remaining notes are on the crystal's structure and ground state.", "The ground state's two gaps alone don't show whether spin–orbit coupling has inverted the bands.", "Without spin–orbit coupling, the gap in r²SCAN+rVV10 of a compound of Pb, Bi or Po can be far wider than the real one, as it is in PbTe and Bi₂Te₃.", "With spin–orbit coupling a gap in r²SCAN+rVV10 is usually too narrow, unless the bands are inverted, so it needn't be nearer the real one than the gap without."], "caution": "Some of these results are doubtful; see the notes after them.", "values": {"net_doping_per_cm3": [1e+18, 1e+19, 1e+20, 1e+21], "seebeck_coefficient_microvolt_per_K": {"300 K": [-304, -149, -69, null], "600 K": [32, -200, -124, null], "900 K": [71, -5, -163, -107]}, "seebeck_coefficient_with_scattering_by_density_of_states_microvolt_per_K": {"300 K": [-222, -54, -36, null], "600 K": [-181, -143, -59, null], "900 K": [-126, -128, -85, -1]}, "seebeck_coefficient_by_axis_microvolt_per_K": {"a": {"300 K": [-308, -153, -73, null], "600 K": [-46, -223, -126, null], "900 K": [8, -61, -164, -94]}, "c": {"300 K": [-278, -114, 26, null], "600 K": [349, 14, -60, null], "900 K": [332, 295, -131, -178]}}, "conductivity_over_relaxation_time_1e18_per_ohm_m_s": {"300 K": [0.11, 0.88, 4.6, null], "600 K": [0.37, 0.7, 4.4, null], "900 K": [1.6, 1.7, 4.4, 35]}, "conductivity_over_relaxation_time_by_axis_1e18_per_ohm_m_s": {"a": {"300 K": [0.15, 1.2, 6.6, null], "600 K": [0.45, 0.94, 6.4, null], "900 K": [2.0, 2.1, 6.2, 45]}, "c": {"300 K": [0.04, 0.29, 0.55, null], "600 K": [0.22, 0.2, 0.52, null], "900 K": [0.95, 0.8, 0.72, 17]}}, "undoped_seebeck_coefficient_microvolt_per_K": {"300 K": 34, "600 K": 96, "900 K": 79}, "undoped_seebeck_coefficient_with_scattering_by_density_of_states_microvolt_per_K": {"300 K": -347, "600 K": -175, "900 K": -125}, "undoped_seebeck_coefficient_by_axis_microvolt_per_K": {"a": {"300 K": -75, "600 K": 14, "900 K": 17}, "c": {"300 K": 394, "600 K": 382, "900 K": 335}}, "undoped_conductivity_over_relaxation_time_1e18_per_ohm_m_s": {"300 K": 0.0093, "600 K": 0.37, "900 K": 1.6}, "undoped_conductivity_over_relaxation_time_by_axis_1e18_per_ohm_m_s": {"a": {"300 K": 0.011, "600 K": 0.43, "900 K": 2.0}, "c": {"300 K": 0.0065, "600 K": 0.25, "900 K": 0.97}}, "undoped_carriers_of_each_sign_per_cm3": {"300 K": 4.5e+16, "600 K": 2.8e+18, "900 K": 1.7e+19}, "fermi_level_above_the_conduction_band_bottom_eV": {"300 K": [-0.02, 0.05, 0.17, null], "600 K": [-0.07, 0.0, 0.16, null], "900 K": [-0.04, -0.02, 0.13, 0.49]}, "conductivity_mass_in_electron_masses": {"300 K": [0.26, 0.32, 0.62, null], "600 K": [0.44, 0.46, 0.64, null], "900 K": [0.58, 0.59, 0.67, 0.79]}, "seebeck_mass_in_electron_masses": {"300 K": [0.23, 0.28, 0.51, null], "600 K": [0.37, 0.39, 0.51, null], "900 K": [0.49, 0.5, 0.58, 1.3]}, "highest_power_factor_over_relaxation_time_1e10_W_per_m_K2_s": {"300 K": 7.6, "600 K": 25, "900 K": 41}, "doping_at_that_power_factor_per_cm3": {"300 K": 8e+20, "600 K": 9e+20, "900 K": 1e+21}, "seebeck_coefficient_at_that_power_factor_microvolt_per_K": {"300 K": -52, "600 K": -88, "900 K": -107}, "with_a_coefficient_of_at_least_100_microvolt_per_K": {"highest_power_factor_over_relaxation_time_1e10_W_per_m_K2_s": {"300 K": 2.2, "600 K": 6.8}, "doping_at_that_power_factor_per_cm3": {"300 K": 4e+19, "600 K": 1e+20}, "seebeck_coefficient_at_that_power_factor_microvolt_per_K": {"300 K": -101, "600 K": -120}}, "gap_of_these_bands_eV": 0.25}, "structure": {"cell": {"a": 4.061, "c": 16.313}, "sites": [["Bi", "2c", 0, 0, 0.3151], ["Ge", "2d", "1/3", "2/3", 0.0974], ["Se", "1a", 0, 0, 0], ["Se", "2d", "1/3", "2/3", 0.4128], ["Se", "2d", "1/3", "2/3", 0.8072]], "relaxed_in": "r²SCAN+rVV10", "starting_structure": "a calculated one, made by putting other elements into a structure from the Materials Project or the Crystallography Open Database and relaxing it with the learned potential PET-OMat"}, "ground_state": {"method": "r²SCAN+rVV10", "program": "dft", "energy_above_hull_meV_per_atom": 41, "magnetic_order": "none"}, "notes_on_the_results": {"notes": ["The undoped crystal's own electrons and holes change the coefficient by 10 μV/K or more up to 10¹⁹ per cm³ at 600 K and up to 10²⁰ at 900 K, and the second set's often at heavier doping and lower temperature too. Those values, of which some even have their sign reversed, hang on the gap, and on giving electrons and holes the same relaxation time. r²SCAN usually makes a gap too narrow. HSE06 gives these bands a gap of 0.39 eV.", "The bands have a gap of 0.25 eV, against a gap of 0.62 eV without spin–orbit coupling.", "The sums count the calculated bands' states within 1.2 eV of the band edges, with BoltzTraP2's limit on the Fermi function's argument (fd._FD_XMAX) set to 60. For the second set, our script finds the mean squared velocity at each energy in bins of 0.005 meV, on up to eight randomly shifted k-meshes.", "BoltzTraP2 interpolated the bands from 1,790 k-points that symmetry leaves distinct, and misses further points near the edges by about 1 meV. The crystal's lattice planes lie up to 16.3 Å apart, so each k-point near a band edge was put on a line of 16 across the zone, at right angles to those planes. As a check, the sums were repeated with lines of half as many, and with a Fourier series that is smoother from one line to the next, and on a coarser mesh of the interpolated bands, each time with other random shifts. That changes the given tables of Seebeck coefficients and conductivities by 1% or less, with a coefficient's size taken as at least 86 μV/K and at most 500.", "The undoped values hang on the gap, and the coefficient above all on the assumption that electrons and holes have the same relaxation time. At 300, 600 and 900 K the two sets disagree even in its sign, so the bands alone don't settle it. At 300 K they hold only for a perfect crystal, since a real one's defects can outnumber so few carriers.", "A null Seebeck coefficient at one doping is where the Fermi level would lie over 0.5 eV beyond the gap, which wasn't calculated.", "The highest power factor is sought among the dopings of 10¹⁷ to 10²¹ per cm³ that give the coefficient the carriers' own sign, and leave the Fermi level within 0.5 eV of the gap. At 300, 600 and 900 K it is still rising at one of those limits. At 300 and 600 K its coefficient is under 100 μV/K in size, so the carriers' own conduction of heat would leave a poor thermoelectric."]}, "run_times": {"this_property": ["r²SCAN single point, 2 runs (9 atoms): 10 s (72 k-points) and 11 s (225 k-points) on 4 vCPUs (AMD EPYC).", "r²SCAN single point with band energies (9 atoms, 144 k-points, bands at 95 k-points): 12 s on 16 vCPUs (AMD EPYC).", "r²SCAN single point with band energies, 2 runs (9 atoms, 144 k-points): 12 s (bands at 20 k-points) and 13 s (bands at 15 k-points) on 4 vCPUs (AMD EPYC).", "r²SCAN+SOC single point with band energies, 11 runs (9 atoms, 98 k-points): from 11 s (bands at 3 k-points) to 96 s (bands at 227 k-points) on 16 vCPUs, summing to 7.5 min.", "BoltzTraP2, band interpolation and Boltzmann transport, 4 runs (9 atoms, 7 bands): from 40 s (902 irreducible k-points) to 73 s (1,790 irreducible k-points) on 4 vCPUs (AMD EPYC), summing to 3.8 min.", "Together these used 2.4 vCPU-hours."]}}